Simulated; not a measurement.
{"formula": "HfSi2O6", "space_group": "C2/c", "property": "thermal expansion", "method": {"name": "the quasi-harmonic approximation to first order (Grüneisen's relation), by finite displacements in r²SCAN", "program": "The DFT code for the forces and stresses, with our own scripts for the phonons and their sums", "known_error": "In our test of r²SCAN on 31 insulators without moments, mostly simple and all bonded in three dimensions, which left out unsettled results, the mean coefficient near 300 K was typically 9% from the measured one, and nine in ten were within 20%."}, "notes": ["Wavevectors q are in the reciprocal axes of the conventional cell.", "The values leave out spin–orbit coupling.", "The remaining notes are on the crystal's structure and ground state.", "The gap in r²SCAN is typically 20 to 30% too narrow, by our tests."], "structure": {"cell": {"a": 9.849, "b": 9.137, "c": 5.371, "beta": 109.33}, "sites": [["Hf", "4e", 0, 0.115, 0.25], ["Si", "8f", 0.2007, 0.4198, 0.2427], ["O", "8f", 0.1218, 0.0649, 0.6413], ["O", "8f", 0.1443, 0.2534, 0.212], ["O", "8f", 0.1441, 0.4996, 0.9589]], "relaxed_in": "r²SCAN", "starting_structure": "a calculated one from the Alexandria database"}, "values": {"mean_linear_expansion_at_300_K_1e-6_per_K": null}, "ground_state": {"method": "r²SCAN", "program": "dft", "energy_above_hull_meV_per_atom": 50, "magnetic_order": "none"}, "notes_on_the_results": {"notes": ["The expansion isn't settled, since its modes vary too much over the zone: a set of wavevectors and a finer one give mean linear coefficients of 0.3 and 0.4 × 10⁻⁶/K, and differ by up to 0.9 in one direction. Also, its modes vary so much over the zone that these wavevectors don't stand for them, to judge by the learned potentials PET-OMAD and PET-MAD, on structures that the potentials relaxed and DFT didn't. The numbers that follow may be far off, and aren't counted as results. The phonons are frozen waves at 2 special wavevectors, in supercells of up to 36 atoms, with the crystal pulled and pushed by up to 0.8%. As a check, a set that samples the zone more coarsely (one special wavevector, in a supercell of 36 atoms) gives a mean coefficient of 0.3 × 10⁻⁶/K and a mean Grüneisen parameter of 0.05, both at 300 K. In one direction the two sets' coefficients differ by up to 0.9 × 10⁻⁶/K. Both sets were chosen from the lattice alone, since none of the learned potentials could guide the choice.", "At 300 K the mean linear coefficient is 0.4 × 10⁻⁶/K: 3.3 along a, −0.4 along b and −1.5 along c. The mean coefficient is −0.9 at 100 K, −0.3 at 200 K, 0.9 at 400 K, 1.3 at 500 K, 1.7 at 700 K, 2.0 at 1000 K and 2.1 at 1300 K, and averages 1.5 from 300 to 1000 K. The modes and the stiffness are kept as at 0 K, so above 300 K a real crystal's coefficient usually rises further than these do.", "At 300 K the coefficient is the mean Grüneisen parameter, 0.05, times the heat capacity, 2.10 J/(K cm³), over three times the bulk modulus, 103.8 GPa by Reuss's bound, all at the volume that zero-point motion gives at 0 K. The first two multiply to the thermal pressure coefficient, by which the pressure rises at fixed volume: 0.11 MPa/K. The full quasi-harmonic approximation, which lets the crystal soften as it swells and here, as a simplification, takes each frequency as a straight line in the strain, gives 0.4 × 10⁻⁶/K, and in insulators tends to overshoot.", "The lowest third of the modes, at 176 cm⁻¹ on average and with 56% of their kinetic energy on O, have a Grüneisen parameter of −0.38, and add −1.2 × 10⁻⁶/K to the mean coefficient. For the middle third (424 cm⁻¹, 77% on O) those are 0.40 and 1.0, and for the highest (889 cm⁻¹, 67% on O) 0.61 and 0.6. In the coarser set of wavevectors the parameters differ from these by up to 0.01, and the frequencies by up to 5%.", "Modes with a negative Grüneisen parameter, which stiffen as the crystal swells, take 1.6 × 10⁻⁶/K from the mean coefficient, which is 82% of what the rest adds. In the coarser set that share is 83%. They lie at 124 cm⁻¹ on average, with 49% of their kinetic energy on O.", "In so low a symmetry the expansion's principal directions needn't be the cell's axes. The three principal coefficients are −1.9, −0.4 and 3.4 × 10⁻⁶/K at 300 K. The lowest lies at 85° to a, 90° to b and 15° to c, and the highest at 5° to a, 90° to b and 75° to c. At that rate β changes by +0.05° for each 1000 K.", "Zero-point motion changes the static crystal's volume by +0.52%, and warming to 300 K by a further −0.04%, which makes 12.73 Å³ per atom. That takes the bulk modulus from the static crystal's 105.1 GPa to 103.8. The heat capacity at 300 K is 16.1 J/(K·mol of atoms) at constant volume, and 16.1 at constant pressure.", "The calculated modes' frequencies follow, in cm⁻¹ at the volume of 0 K, with each one's Grüneisen parameter under an even pressure in brackets. At q = (1/2, 1/2, 0), which stands for 50.0% of the zone: 58 (−0.03), 63 (0.64), 92 (−1.41), 103 (−0.38), 107 (−1.39), 121 (−1.00), 124 (−2.14), 138 (0.07), 147 (0.19), 169 (−0.22), 172 (−0.67), 183 (−0.47), 209 (−0.33), 231 (0.47), 264 (−0.10), 273 (−0.42), 279 (−0.12), 284 (0.62), 304 (0.24), 320 (0.22), 346 (0.73), 351 (0.78), 367 (0.38), 370 (0.74), 372 (0.24), 386 (−0.11), 388 (0.24), 400 (0.62), 429 (0.35), 459 (0.22), 467 (0.33), 489 (0.49), 528 (0.44), 542 (0.58), 548 (0.35), 566 (0.33), 574 (0.31), 616 (0.55), 665 (0.64), 689 (0.72), 794 (0.60), 806 (0.48), 821 (0.70), 833 (0.78), 883 (0.70), 893 (0.72), 959 (0.79), 994 (0.70), 1052 (0.63), 1060 (0.62), 1064 (0.65), 1084 (0.51), 1111 (0.62), 1155 (0.62). At q = (1/2, 1/2, 1/2), which stands for 50.0% of the zone: 47 (−2.56), 90 (−1.36), 96 (0.14), 116 (−0.21), 122 (−0.70), 144 (−0.93), 146 (−0.90), 160 (0.38), 170 (−0.58), 173 (−0.22), 216 (−0.05), 217 (0.22), 229 (−0.21), 248 (0.19), 270 (−0.03), 282 (0.18), 287 (0.15), 294 (0.14), 310 (0.03), 312 (−0.20), 322 (0.55), 323 (0.43), 349 (0.52), 367 (0.43), 367 (0.51), 380 (0.61), 421 (0.55), 433 (0.37), 439 (0.48), 440 (0.53), 494 (0.21), 500 (0.57), 506 (0.40), 530 (0.64), 560 (0.22), 579 (0.28), 582 (0.36), 591 (0.47), 703 (0.51), 707 (0.58), 729 (0.61), 733 (0.59), 815 (0.87), 816 (0.84), 872 (0.74), 879 (0.82), 969 (0.82), 971 (0.82), 1023 (0.67), 1045 (0.62), 1120 (0.54), 1120 (0.53), 1139 (0.52), 1146 (0.53).", "In DFT the crystal has no imaginary mode at the wavevectors that were calculated for these numbers, at the volume that it has at rest. It is stable throughout the zone in the learned potentials PET-OMAD, PET-MAD and PET-OMat, on structures that the potentials relaxed and DFT didn't. Left out are defects, melting and other changes of phase, and any anharmonicity beyond the modes' shift with strain.", "A separate calculation of its harmonic spectrum, by frozen waves, found no imaginary mode at its own wavevectors."]}, "run_times": {"this_property": ["The learned potential PET-OMAD, relaxation, and quasi-harmonic phonons in supercells (18-atom unit cell): 2.1 min on 16 vCPUs (AMD EPYC).", "The learned potential PET-MAD, relaxation, and quasi-harmonic phonons in supercells (18-atom unit cell): 2.5 min on 16 vCPUs (AMD EPYC).", "The learned potential PET-OMat, relaxation, and quasi-harmonic phonons in supercells (18-atom unit cell): 2.0 min on 16 vCPUs (AMD EPYC).", "r²SCAN single point, 58 runs (18 atoms, 96 k-points): 14 to 37 s each on 4 vCPUs (Intel Xeon), summing to 19 min.", "r²SCAN single point, 432 runs (36 atoms, 24 k-points): 10 to 60 s each on 16 vCPUs (Intel Xeon), summing to 2.4 h.", "Together these used 41 vCPU-hours."]}}